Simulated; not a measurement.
{"formula": "CuCo4AlSe8", "space_group": "F-43m", "property": "band gap under pressure", "method": {"name": "r²SCAN, from cells of slightly less and more volume with the shape and atoms relaxed, at 0 K", "program": "dft", "known_error": "In our tests of r²SCAN on nine mostly stiff crystals without moments, the gap's dE/d ln V was on average 1.0 eV from the measured one and its dE/dP 7 meV per GPa, though a soft crystal's error per GPa can be many times that."}, "notes": ["The remaining notes are on the crystal's structure and ground state.", "r²SCAN puts Cu's and Ag's filled d levels too high, so such a compound's gap is typically 0.6 to 1.1 eV too narrow, and can close."], "caution": "Some of these results are doubtful; see the notes after them.", "values": {"gap_slope_with_pressure_meV_per_GPa": -14.7, "gap_slope_with_log_volume_eV": 1.44, "least_direct_gap_slope_with_log_volume_eV": -0.87, "hydrostatic_bulk_modulus_GPa": 97.8}, "structure": {"cell": {"a": 10.072}, "sites": [["Cu", "4a", 0, 0, 0], ["Co", "16e", 0.6278, 0.6278, 0.6278], ["Al", "4c", 0.25, 0.25, 0.25], ["Se", "16e", 0.3876, 0.3876, 0.3876], ["Se", "16e", 0.8614, 0.8614, 0.8614]], "relaxed_in": "r²SCAN", "starting_structure": "a guess, made by putting other elements into a structure that a learned potential had relaxed, and scaling its cell"}, "ground_state": {"method": "r²SCAN", "program": "dft", "energy_above_hull_meV_per_atom": 16, "band_gap_eV": 0.57, "magnetic_order": "none"}, "notes_on_the_results": {"notes": ["With 2% less and more volume (steps of 0.02 in ln V), and the shape and atoms relaxed, the pressure changes by +2.05 and −1.86 GPa, which is a bulk modulus of 97.8 GPa.", "The r²SCAN gap changes by −31 meV when squeezed and by +27 meV when stretched, so dE/d ln V is 1.44 eV and dE/dP is −14.7 meV per GPa.", "The least direct gap changes by +18 meV when squeezed and by −17 meV when stretched, so its dE/d ln V is −0.87 eV and its dE/dP is 8.9 meV per GPa.", "A slope of under 1 eV in the volume is within the method's error, so even its sign is unsure."]}, "run_times": {"this_property": ["r²SCAN relaxation in a fixed cell, 3 runs (14 atoms, 6×6×6 k-mesh): from 13 s (2 steps) to 15 s (3 steps) on 16 vCPUs (AMD EPYC), summing to 43 s.", "r²SCAN single point with band energies, 3 runs (14 atoms, 5×5×5 k-mesh, bands at 10 k-points): 17 s each on 4 vCPUs (AMD EPYC), summing to 51 s.", "Together these used 15 vCPU-minutes."]}}